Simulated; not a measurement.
{"formula": "K4Pa3NpO12", "space_group": "Im-3m", "property": "relaxed structure and formation energy", "method": {"name": "r²SCAN", "program": "dft", "known_error": "On compounds of Pa to Cm in our tests, with or without rVV10, it missed over 50 measured formation enthalpies by 0.07 to 0.08 eV per atom and 147 volumes by 2.2% on average."}, "notes": ["A learned potential took the relaxation's first steps, and DFT finished it. No distortion of lower symmetry was looked for, except any that an order of spins or orbitals brings, so the crystal may be unstable against one.", "The values with spin–orbit coupling rest on a further run, with no atom moved and the spins started along c. All the others leave it out. With Pa to Cm we haven't tested the coupling's effect on the formation energy against measurement, and it can differ much between functionals and between programs.", "The hull is built from a list of measured and predicted phases of these elements, in the same method. Most of those were relaxed by a learned potential and then loosely by DFT, which in a few left the potential's cell as it was.", "In our tests the cohesive energies of Th to Cm missed by up to 1 eV per atom.", "A label such as O1 counts that element's sites, in the structure's order.", "The formation energy is relative to bcc K, tetragonal Pa, α-Np and O₂ molecules.", "Our list of phases has no other structure of this formula, so none was compared.", "Few compounds of Pa have been made, so a missing competing phase is likelier than usual.", "A partly filled 5f shell has several states in r²SCAN, and a calculation can end in one that is up to 0.1 eV per atom above the lowest, with another gap and another ranking of the magnetic orders.", "The moments on neptunium are the spins alone, without the orbital moment, which opposes the spin and is usually as large or larger. The real moments on neptunium, and their order, may be quite different, or they may vanish.", "Protactinium and neptunium have no stable isotopes, so this crystal is radioactive.", "With spin–orbit coupling a gap in r²SCAN is usually too narrow, so it needn't be nearer the real one than the gap without.", "r²SCAN can choose the wrong magnetic order, or give one to a crystal that really has none."], "caution": "Some of these results are doubtful; see the notes after them.", "structure": {"cell": {"a": 8.674}, "sites": [["K", "8c", 0.25, 0.25, 0.25], ["Pa", "6b", 0, 0.5, 0.5], ["Np", "2a", 0, 0, 0], ["O", "12d", 0.25, 0, 0.5], ["O", "12e", 0.248, 0, 0]], "relaxed_in": "r²SCAN", "before_relaxation": {"source": "a calculated one from the Alexandria database", "space_group": "Im-3m", "cell": {"a": 8.728}, "sites": [["K", "8c", 0.25, 0.25, 0.25], ["Pa", "6b", 0, 0.5, 0.5], ["Np", "2a", 0, 0, 0], ["O", "12d", 0.25, 0, 0.5], ["O", "12e", 0.2478, 0, 0]]}}, "values": {"formation_energy_eV_per_atom": -3.268, "energy_above_hull_meV_per_atom": 11, "cohesive_energy_eV_per_atom": 6.32, "band_gap_eV": 1.23, "density_g_per_cm3": 6.51, "volume_Å3_per_atom": 16.32, "magnetic_order": "antiferromagnetic", "kind_of_order_is_decided_in_this_method": true, "net_moment_μB_per_formula_unit": 0.0, "formation_energy_with_spin_orbit_eV_per_atom": -3.291, "band_gap_with_spin_orbit_eV": 1.01, "dimensions_of_bonding": 3, "is_polar": false, "nearest_neighbours_Å": {"Np–O": 2.15, "Pa–O": 2.17, "K–O": 3.07}, "neighbours": {"K": "12 O at 3.07 Å [KO₁₂ cuboctahedron]", "Pa": "6 O (4 at 2.17 and 2 at 2.19 Å) [PaO₆ octahedron]", "Np": "6 O at 2.15 Å [NpO₆ octahedron]", "O1": "2 Pa at 2.17 Å (180° apart) and 4 K at 3.07 Å", "O2": "1 Np at 2.15 Å, 1 Pa at 2.19 Å and 4 K at 3.07 Å"}, "shortest_distances_of_other_pairs_Å": {"K–Pa": 3.76, "K–Np": 3.76}, "lowest_mixture_of_other_formulas": [{"formula": "KPaO3", "space_group": "Pm-3m", "share_of_atoms": 0.75, "formation_energy_eV_per_atom": -3.368, "structure_is_from": "the Materials Project"}, {"formula": "K2NpO4", "space_group": "I4/mmm", "share_of_atoms": 0.175, "formation_energy_eV_per_atom": -2.722, "structure_is_from": "the Materials Project"}, {"formula": "NpO2", "space_group": "Fm-3m", "share_of_atoms": 0.075, "formation_energy_eV_per_atom": -3.689, "structure_is_from": "the Materials Project"}], "energy_above_that_mixture_meV_per_atom": 11}, "notes_on_the_results": {"notes": ["Through its 6 O, Pa shares corners with 4 Pa (Pa–O–Pa 180°) and 2 Np. Through its 6 O, Np shares corners with 6 Pa. That count leaves out K.", "The spins lie 7.5 Å or more apart and hardly couple, so they would be paramagnetic at all but the lowest temperatures.", "A distortion to a lower symmetry strains the crystal by up to 0.2% and shifts atoms by up to 0.02 Å, which is averaged out in the structure that is given.", "Whether the band gap is direct is left open, since the calculated cell, of 40 atoms, is nearly 8 copies of a smaller one, whose bands it folds together. r²SCAN puts the filled 5f levels of neptunium too high and the empty ones too low, so the real gap may be much wider than r²SCAN's, as it was by 1.5 to 2 eV in our tests of three dioxides.", "Its band edges weren't searched for again with spin–orbit coupling, so its gap with that may be too wide."]}, "run_times": {"relaxation_and_ground_state": ["The learned potential PET-OMat, first guess at the structure, which DFT may not use (20 atoms): 7 s on 4 vCPUs (AMD EPYC).", "r²SCAN single point, 11 runs (20 atoms): from 20 s (5×5×5 k-mesh, light settings) to 69 s (4×4×4 k-mesh, spin-polarised, light settings) on 4 vCPUs (Intel Xeon), summing to 9.8 min.", "r²SCAN single point, 14 runs (spin-polarised): from 13 s (20 atoms, 3×3×3 k-mesh) to 3.0 min (40 atoms, 64 k-points, light settings) on 16 vCPUs, summing to 13 min.", "r²SCAN relaxation, 3 runs (spin-polarised): from 47 s (20 atoms, 5×5×5 k-mesh, 4 steps) to 2.1 min (40 atoms, 32 k-points, 10 steps) on 16 vCPUs, summing to 3.8 min.", "r²SCAN single point with band energies, 3 runs (40 atoms, spin-polarised): from 44 s (12 k-points, bands at 9 k-points) to 2.5 min (60 k-points, bands at 53 k-points) on 16 vCPUs (Intel Xeon), summing to 4.7 min.", "r²SCAN+SOC single point with band energies (40 atoms, 12 k-points, bands at 9 k-points): 21 min on 16 vCPUs (Intel Xeon).", "Together these used 12 vCPU-hours."]}}